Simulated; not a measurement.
{"formula": "MgP6N12H4", "space_group": "Cmce", "property": "electric field gradients and quadrupole couplings", "method": {"name": "r²SCAN", "program": "dft", "known_error": "In our tests on 74 crystals, 83 quadrupole couplings of various elements lay typically 10% from the measured ones, and within 25% four times in five, though small ones can be far off."}, "notes": ["The gradients are for atoms at rest. Vzz is the tensor's principal value of largest size. A coupling is the size of eQVzz/h, for the isotope's tabulated quadrupole moment Q (Stone, IAEA, INDC(NDS)-0833, 2021). A site's number counts its element's sites in the structure's order.", "Our tests had no ²H, and no ¹⁴N in a molecule. Where water or a CH₃, NH₃ or NH₄ group turns, a measured coupling is an average, and can be far smaller.", "The remaining notes are on the crystal's structure and ground state.", "The gap in r²SCAN is typically 20 to 30% too narrow, by our tests."], "caution": "Some of these results are doubtful; see the notes after them.", "structure": {"cell": {"a": 8.441, "b": 4.838, "c": 21.483}, "sites": [["Mg", "4a", 0, 0, 0], ["P", "8f", 0, 0.0965, 0.2889], ["P", "16g", 0.1646, 0.0041, 0.413], ["N", "8f", 0, 0.0772, 0.774], ["N", "8f", 0, 0.13, 0.4377], ["N", "16g", 0.1525, 0.0212, 0.3343], ["N", "16g", 0.1844, 0.1844, 0.0658], ["H", "16g", 0.2398, 0.0154, 0.1872]], "relaxed_in": "r²SCAN", "starting_structure": "a calculated one from the Materials Project"}, "values": {"sites": {"Mg": {"Vzz_1e21_V_per_m2": -0.63, "asymmetry": 0.48, "isotope": "25Mg", "quadrupole_coupling_size_MHz": 3.05, "highest_NQR_line_MHz": 0.879}, "P1": {"Vzz_1e21_V_per_m2": -2.31, "asymmetry": 0.98}, "P2": {"Vzz_1e21_V_per_m2": 4.5, "asymmetry": 0.12}, "N1": {"Vzz_1e21_V_per_m2": 5.87, "asymmetry": 0.11, "Vzz_axis": "at 23° to its shortest bond (to P)", "isotope": "14N", "quadrupole_coupling_size_MHz": 2.9, "highest_NQR_line_MHz": 2.26}, "N2": {"Vzz_1e21_V_per_m2": -5.73, "asymmetry": 0.94, "Vzz_axis": "at 89° to its shortest bond (to P)", "isotope": "14N", "quadrupole_coupling_size_MHz": 2.83, "highest_NQR_line_MHz": 2.79}, "N3": {"Vzz_1e21_V_per_m2": -9.17, "asymmetry": 0.06, "Vzz_axis": "at 87° to the line to its nearest atom, an H", "isotope": "14N", "quadrupole_coupling_size_MHz": 4.53, "highest_NQR_line_MHz": 3.47}, "N4": {"Vzz_1e21_V_per_m2": 5.6, "asymmetry": 0.84, "Vzz_axis": "at 30° to its shortest bond (to P)", "isotope": "14N", "quadrupole_coupling_size_MHz": 2.77, "highest_NQR_line_MHz": 2.65}, "H": {"Vzz_1e21_V_per_m2": 3.29, "asymmetry": 0.18, "isotope": "2H", "quadrupole_coupling_size_MHz": 0.227, "highest_NQR_line_MHz": 0.18}}}, "ground_state": {"method": "r²SCAN", "program": "dft", "energy_above_hull_meV_per_atom": 0, "magnetic_order": "none"}, "notes_on_the_results": {"notes": ["By Löwdin's projections, N1's p orbital along the axis of Vzz holds 1.29 electrons, and the two across it 1.63 each on average; N2's p orbital along the axis of Vzz holds 1.71 electrons, and the two across it 1.45 each on average; N3's p orbital along the axis of Vzz holds 1.79 electrons, and the two across it 1.36 each on average. These counts move charge from anions to cations, so they compare only between sites with like neighbours, and to about 0.03 electron. In our tests such counts followed large changes of a gradient, but not always those of about 10%.", "Where the asymmetry is near 1, Vzz's sign and axis say little."]}, "run_times": {"this_property": ["r²SCAN single point with electric field gradients (46 atoms, 96 k-points): 12 s on 16 vCPUs (AMD EPYC).", "r²SCAN single point (46 atoms, 96 k-points): 17 s on 16 vCPUs (AMD EPYC).", "Together these used 7.7 vCPU-minutes."]}}